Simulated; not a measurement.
{"formula": "HfO2", "crystal": "monoclinic HfO2", "space_group": "P2_1/c", "property": "how much a point defect lowers the lattice thermal conductivity", "of": {"defect": "B on Hf's site", "site": "4e (0.2237, 0.0417, 0.2922)", "charge": 3, "unpaired_electrons": 0, "guest's_distance_from_that_site_in_r²SCAN_Å": 1.27, "masses_amu": {"B": 10.8, "Hf": 178.5}, "1e20_per_cm3_as_percent_of_the_atoms": 0.11}, "series": ["Defects on Hf's site in monoclinic HfO2, at a charge of +3, as scatterers of heat", "B on Hf's site in monoclinic HfO2, at each charge, as a scatterer of heat", "B on Hf's site in different crystals, at a charge of +3, as a scatterer of heat"], "method": {"programs": "VASP 6.6.1 for the forces, phono3py 4.13 for three-phonon scattering and the Boltzmann equation, FourPhonon 1.3 for four-phonon scattering, and our own scripts for the sum over the three lowest branches, isotope scattering (by Tamura's formula), relaxations, force constants and T-matrix", "steps": ["The defect's spin and starting structure were taken from a separate search of ours in VASP, among several structures.", "It was relaxed in r²SCAN in supercells of 72 and 144 sites, and from r²SCAN's structure in HSE06 and in PBEsol in 72, each at that method's own lattice constants, in a uniform background charge. Its distances and stretching constants are given for the large supercell in r²SCAN, and for the small one in the other two.", "In each of those, force constants were calculated for the guest and its first neighbours, and for any far-moved or spin-bearing atoms and their neighbours, by moves of ±0.02 Å, with symmetry used for equivalent atoms. In r²SCAN's small supercell that was done for the nearest 22 atoms, out to about the second neighbours, and every method takes the outer ones' part from there. HSE06 and PBEsol take the change from the small supercell to the large one from r²SCAN. Further out, to about 9 Å, the change in the force constants comes from the defect's strain and the pure crystal's third-order constants.", "Each phonon's rate of scattering is the T-matrix's, which holds to all orders for one defect in an endless crystal (after Mingo and others, 2010). It's averaged over the defect's orientations, multiplied by the concentration, and added to the phonon's other rates. A rate that is given for a frequency is a weighted mean over the phonons within about 12% of it, each scaled to it as the fourth power (or within about 20% and as the square, for the pure crystal's). So near a sharp resonance it can be far from the rate at that very frequency. Mass and bonds interfere, so their separate parts don't add up to the whole. A resonance here is a frequency at which one scattering channel's phase shift rises through an odd multiple of π/2, where that channel scatters as strongly as it can. It may be sharp or very broad, and is counted only if the shift goes on by at least 0.1π before it falls back. The shifts are found with the crystal's spectrum smoothed over about 0.2% of its highest frequency, so a resonance that needs a sharper feature of that spectrum, such as a flat band's edge, isn't counted. In 200 tests on coarser grids of frequencies and wavevectors, 96% gave the same result within 3%. In the others the lowest resonance moved by up to 60%, or was found on only one grid.", "The pure crystal was relaxed in each method, at 0 K and with no thermal expansion. HSE06's was relaxed in r²SCAN with the hybrid's change in the forces and stress added, as found in a supercell of 72 atoms.", "Its harmonic force constants come from moving each atom by ±0.02 Å, in r²SCAN in a supercell of 144 atoms. HSE06's and PBEsol's are those, plus the method's own difference from r²SCAN in 72 atoms. Each supercell has one k-point, away from Γ, and a cutoff of 420 eV. The dipoles' long-range part has VASP's Born charges in PBEsol, and the electronic permittivity in r²SCAN from our DFT code. It's multiplied by 1.03 in HSE06 and 0.92 in PBEsol, as fitted to their distant force constants.", "Its third- and fourth-order constants were fitted to the forces in small, randomly shaken supercells, in r²SCAN and in PBEsol. HSE06 has no fit of its own. It takes r²SCAN's, with the third order multiplied by 1.02, the ratio of the two methods' cubic forces in one shaken supercell.", "The conductivity is the lattice's alone, with three-phonon, four-phonon and natural isotope scattering, and is a mean over directions unless one is named. Relaxation times were summed over a mesh of 2,197 wavevectors, except in the three lowest branches, which our own script summed over 6,000 distinct ones that crowd towards Γ. There the three- and four-phonon rates are interpolated, with the three-phonon ones near Γ calculated on meshes two and four times as fine. For longer waves than were calculated, both are taken to fall as the square of the frequency. What the full solution of the Boltzmann equation adds to the relaxation times' result was taken from a mesh of 125 wavevectors, and the tunnelling between branches was added."], "known_error": "This method missed our pass mark against measurements at 300 K. For 11 impurities that give few free carriers, r²SCAN's added thermal resistivity is typically off by a factor of 1.6, either way, where the mark was 1.5. The worst three are off by 2.5 to 3, and the conductivity itself typically by 22%. Of 21 pairs of their samples that differ clearly, 15 are in the right order. A twelfth impurity gave no result. No oxide is in that check. It's much worse for dopants that give free carriers. For five in Si, 3C-SiC and GaN, the measured added resistivity is typically four times r²SCAN's, and can be far more, probably because the carriers' own scattering is left out. So these values aren't those of a crystal with that many free carriers. The change in the force constants is cut off beyond the nearest atoms, in every method alike. Against r²SCAN's own forces for a frozen sound wave, on ten dopants, that put the bonds' part of the scattering off by about 10% in the middle of the acoustic band, and by a typical factor of 1.5 (2.7 at worst) at the lowest frequencies tested, either way. Against published calculations of 12 defects, r²SCAN's added resistivity is within 40% for nine. For three shallow dopants it's about two to four times smaller than theirs, which we haven't explained."}, "results": {"r²SCAN": {"mean_conductivity_at_300_K_without_free_carriers_W_per_m_K": {"pure": 13.1, "1e17 per cm³": 13.1, "1e18 per cm³": 13.0, "1e19 per cm³": 12.4, "1e20 per cm³": 9.12, "1e21 per cm³": 4.13}, "defects_per_cm3_that_lower_it_by": {"a tenth": 2.1e+19, "half": 3e+20}, "with_1e20_defects_per_cm3": {"fall_at_300_K_percent": 30, "added_thermal_resistivity_at_300_K_m_K_per_kW": 33, "conductivity_at_300_K_with_part_of_the_scattering_W_per_m_K": {"the change of mass alone": 12.2, "the change of the bonds alone": 8.71}, "other_conductivities_W_per_m_K": {"along a, at 300 K": {"pure": 13.1, "with_defects": 9.21}, "along b, at 300 K": {"pure": 14.9, "with_defects": 10.1}, "across a and b, at 300 K": {"pure": 11.2, "with_defects": 8.05}, "at 200 K": {"pure": 21.7, "with_defects": 12.5}, "at 400 K": {"pure": 9.51, "with_defects": 7.31}, "at 600 K": {"pure": 6.32, "with_defects": 5.34}, "with boundaries that limit free paths to 20 nm, at 300 K": {"pure": 5.41, "with_defects": 4.17}, "with boundaries that limit free paths to 100 nm, at 300 K": {"pure": 8.42, "with_defects": 5.85}, "with boundaries that limit free paths to 1000 nm, at 300 K": {"pure": 11.4, "with_defects": 7.67}}, "below_which_half_of_the_heat_is_carried_by_relaxation_times_at_300_K": {"frequency_THz": {"pure": 2.3}, "free_path_nm": {"pure": 41}}, "mean_scattering_rates_of_phonons_at_300_K_per_ns": {"1.5 THz": {"by_the_defects": 15, "by_their_mass_alone": 0.87, "by_their_bonds_alone": 19, "in_the_pure_crystal": 40}, "2 THz": {"by_the_defects": 48, "by_their_mass_alone": 2.6, "by_their_bonds_alone": 84, "in_the_pure_crystal": 61}, "3 THz": {"by_the_defects": 130, "by_their_mass_alone": 14, "by_their_bonds_alone": 140, "in_the_pure_crystal": 120}, "4 THz": {"by_the_defects": 130, "by_their_mass_alone": 39, "by_their_bonds_alone": 140, "in_the_pure_crystal": 180}, "6 THz": {"by_the_defects": 150, "by_their_mass_alone": 53, "by_their_bonds_alone": 150, "in_the_pure_crystal": 330}, "8 THz": {"by_the_defects": 190, "by_their_mass_alone": 16, "by_their_bonds_alone": 170, "in_the_pure_crystal": 670}}}, "lowest_resonance": {"frequency_THz": 2.9}, "the_guest's_neighbours": [{"to": "1 O", "distance_Å": 1.38, "stretching_constant_eV_per_Å2": 21.2}, {"to": "1 O", "distance_Å": 1.41, "stretching_constant_eV_per_Å2": 18.0}, {"to": "1 O", "distance_Å": 1.43, "stretching_constant_eV_per_Å2": 13.9}, {"to": "1 O", "distance_Å": 2.08, "stretching_constant_eV_per_Å2": -2.8}, {"to": "1 O", "distance_Å": 2.76, "stretching_constant_eV_per_Å2": 0.2}, {"to": "1 O", "distance_Å": 2.91, "stretching_constant_eV_per_Å2": -0.1}, {"to": "1 O", "distance_Å": 3.28, "stretching_constant_eV_per_Å2": -0.7}], "Hf's_neighbours_in_the_pure_crystal": [{"to": "1 O", "distance_Å": 2.03, "stretching_constant_eV_per_Å2": 7.6}, {"to": "1 O", "distance_Å": 2.04, "stretching_constant_eV_per_Å2": 6.7}, {"to": "2 O", "distance_Å": 2.13, "stretching_constant_eV_per_Å2": 4.0}, {"to": "1 O", "distance_Å": 2.15, "stretching_constant_eV_per_Å2": 3.6}, {"to": "1 O", "distance_Å": 2.22, "stretching_constant_eV_per_Å2": 0.2}, {"to": "1 O", "distance_Å": 2.24, "stretching_constant_eV_per_Å2": 1.1}], "principal_stiffnesses_against_moving_that_atom_alone_eV_per_Å2": {"B": [11.8, 34.8, 47.4], "Hf in the pure crystal": [23.6, 24.7, 25.1]}}, "HSE06": {"mean_conductivity_at_300_K_without_free_carriers_W_per_m_K": {"pure": 13.0, "1e17 per cm³": 13.0, "1e18 per cm³": 13.0, "1e19 per cm³": 12.3, "1e20 per cm³": 9.02, "1e21 per cm³": 4.05}, "defects_per_cm3_that_lower_it_by": {"a tenth": 2e+19, "half": 2.9e+20}, "with_1e20_defects_per_cm3": {"fall_at_300_K_percent": 31, "added_thermal_resistivity_at_300_K_m_K_per_kW": 34, "conductivity_at_300_K_with_part_of_the_scattering_W_per_m_K": {"the change of mass alone": 12.2, "the change of the bonds alone": 8.6}, "other_conductivities_W_per_m_K": {"along a, at 300 K": {"pure": 13.2, "with_defects": 9.16}, "along b, at 300 K": {"pure": 14.6, "with_defects": 9.82}, "across a and b, at 300 K": {"pure": 11.4, "with_defects": 8.07}, "at 200 K": {"pure": 21.7, "with_defects": 12.3}, "at 400 K": {"pure": 9.49, "with_defects": 7.24}, "at 600 K": {"pure": 6.31, "with_defects": 5.32}, "with boundaries that limit free paths to 20 nm, at 300 K": {"pure": 5.4, "with_defects": 4.15}, "with boundaries that limit free paths to 100 nm, at 300 K": {"pure": 8.4, "with_defects": 5.8}, "with boundaries that limit free paths to 1000 nm, at 300 K": {"pure": 11.3, "with_defects": 7.59}}, "below_which_half_of_the_heat_is_carried_by_relaxation_times_at_300_K": {"frequency_THz": {"pure": 2.3}, "free_path_nm": {"pure": 41}}, "mean_scattering_rates_of_phonons_at_300_K_per_ns": {"1.5 THz": {"by_the_defects": 16, "by_their_mass_alone": 0.85, "by_their_bonds_alone": 20, "in_the_pure_crystal": 40}, "2 THz": {"by_the_defects": 52, "by_their_mass_alone": 2.5, "by_their_bonds_alone": 100, "in_the_pure_crystal": 61}, "3 THz": {"by_the_defects": 130, "by_their_mass_alone": 14, "by_their_bonds_alone": 140, "in_the_pure_crystal": 120}, "4 THz": {"by_the_defects": 130, "by_their_mass_alone": 38, "by_their_bonds_alone": 140, "in_the_pure_crystal": 190}, "6 THz": {"by_the_defects": 150, "by_their_mass_alone": 53, "by_their_bonds_alone": 150, "in_the_pure_crystal": 330}, "8 THz": {"by_the_defects": 190, "by_their_mass_alone": 17, "by_their_bonds_alone": 170, "in_the_pure_crystal": 670}}}, "lowest_resonance": {"frequency_THz": 4.5}, "the_guest's_neighbours": [{"to": "1 O", "distance_Å": 1.39, "stretching_constant_eV_per_Å2": 20.7}, {"to": "1 O", "distance_Å": 1.41, "stretching_constant_eV_per_Å2": 17.9}, {"to": "1 O"}, {"to": "1 O"}, {"to": "1 O", "distance_Å": 2.7, "stretching_constant_eV_per_Å2": 0.0}, {"to": "1 O", "distance_Å": 2.81, "stretching_constant_eV_per_Å2": -0.4}, {"to": "1 O", "distance_Å": 3.28, "stretching_constant_eV_per_Å2": -0.7}], "Hf's_neighbours_in_the_pure_crystal": [{"to": "1 O", "distance_Å": 2.03, "stretching_constant_eV_per_Å2": 7.2}, {"to": "1 O", "distance_Å": 2.04, "stretching_constant_eV_per_Å2": 6.5}, {"to": "2 O", "distance_Å": 2.12, "stretching_constant_eV_per_Å2": 4.0}, {"to": "1 O", "distance_Å": 2.15, "stretching_constant_eV_per_Å2": 3.6}, {"to": "1 O", "distance_Å": 2.22, "stretching_constant_eV_per_Å2": -0.2}, {"to": "1 O", "distance_Å": 2.23, "stretching_constant_eV_per_Å2": 1.0}], "principal_stiffnesses_against_moving_that_atom_alone_eV_per_Å2": {"B": [12.0, 36.1, 48.8], "Hf in the pure crystal": [24.0, 25.2, 25.5]}}, "PBEsol": {"mean_conductivity_at_300_K_without_free_carriers_W_per_m_K": {"pure": 13.2, "1e17 per cm³": 13.2, "1e18 per cm³": 13.1, "1e19 per cm³": 12.6, "1e20 per cm³": 9.33, "1e21 per cm³": 4.26}, "defects_per_cm3_that_lower_it_by": {"a tenth": 2.2e+19, "half": 3.2e+20}, "with_1e20_defects_per_cm3": {"fall_at_300_K_percent": 29, "added_thermal_resistivity_at_300_K_m_K_per_kW": 31, "conductivity_at_300_K_with_part_of_the_scattering_W_per_m_K": {"the change of mass alone": 12.3, "the change of the bonds alone": 8.94}, "other_conductivities_W_per_m_K": {"along a, at 300 K": {"pure": 13.0, "with_defects": 9.29}, "along b, at 300 K": {"pure": 15.4, "with_defects": 10.5}, "across a and b, at 300 K": {"pure": 11.3, "with_defects": 8.17}, "at 200 K": {"pure": 22.2, "with_defects": 13.0}, "at 400 K": {"pure": 9.56, "with_defects": 7.42}, "at 600 K": {"pure": 6.33, "with_defects": 5.39}, "with boundaries that limit free paths to 20 nm, at 300 K": {"pure": 5.37, "with_defects": 4.16}, "with boundaries that limit free paths to 100 nm, at 300 K": {"pure": 8.44, "with_defects": 5.93}, "with boundaries that limit free paths to 1000 nm, at 300 K": {"pure": 11.4, "with_defects": 7.82}}, "below_which_half_of_the_heat_is_carried_by_relaxation_times_at_300_K": {"frequency_THz": {"pure": 2.3}, "free_path_nm": {"pure": 42}}, "mean_scattering_rates_of_phonons_at_300_K_per_ns": {"1.5 THz": {"by_the_defects": 14, "by_their_mass_alone": 0.91, "by_their_bonds_alone": 17, "in_the_pure_crystal": 40}, "2 THz": {"by_the_defects": 44, "by_their_mass_alone": 2.7, "by_their_bonds_alone": 65, "in_the_pure_crystal": 60}, "3 THz": {"by_the_defects": 120, "by_their_mass_alone": 14, "by_their_bonds_alone": 140, "in_the_pure_crystal": 120}, "4 THz": {"by_the_defects": 120, "by_their_mass_alone": 39, "by_their_bonds_alone": 130, "in_the_pure_crystal": 180}, "6 THz": {"by_the_defects": 140, "by_their_mass_alone": 52, "by_their_bonds_alone": 140, "in_the_pure_crystal": 320}, "8 THz": {"by_the_defects": 180, "by_their_mass_alone": 16, "by_their_bonds_alone": 170, "in_the_pure_crystal": 670}}}, "lowest_resonance": {"frequency_THz": 3.0}, "the_guest's_neighbours": [{"to": "1 O", "distance_Å": 1.4, "stretching_constant_eV_per_Å2": 19.0}, {"to": "1 O", "distance_Å": 1.43, "stretching_constant_eV_per_Å2": 15.6}, {"to": "1 O"}, {"to": "1 O", "stretching_constant_eV_per_Å2": -3.0}, {"to": "1 O", "distance_Å": 2.67, "stretching_constant_eV_per_Å2": 0.5}, {"to": "1 O", "distance_Å": 2.78, "stretching_constant_eV_per_Å2": 0.2}, {"to": "1 O", "distance_Å": 3.21, "stretching_constant_eV_per_Å2": -0.7}], "Hf's_neighbours_in_the_pure_crystal": [{"to": "1 O", "distance_Å": 2.03, "stretching_constant_eV_per_Å2": 7.2}, {"to": "1 O", "distance_Å": 2.04, "stretching_constant_eV_per_Å2": 6.7}, {"to": "2 O", "distance_Å": 2.13, "stretching_constant_eV_per_Å2": 4.1}, {"to": "1 O", "distance_Å": 2.15, "stretching_constant_eV_per_Å2": 3.5}, {"to": "1 O", "distance_Å": 2.22, "stretching_constant_eV_per_Å2": 0.3}, {"to": "1 O", "distance_Å": 2.22, "stretching_constant_eV_per_Å2": 1.7}], "principal_stiffnesses_against_moving_that_atom_alone_eV_per_Å2": {"B": [11.2, 32.5, 44.3], "Hf in the pure crystal": [23.0, 24.4, 24.5]}}}, "structure": {"host": {"cell_in_Å": {"r²SCAN": {"a": 5.09, "b": 5.158, "c": 5.266, "β": 99.473}, "HSE06": {"a": 5.091, "b": 5.147, "c": 5.263, "β": 99.523}, "PBEsol": {"a": 5.075, "b": 5.156, "c": 5.243, "β": 99.625}}, "sites_in_r²SCAN": [["Hf", "4e", 0.2237, 0.0417, 0.2922], ["O", "4e", 0.0523, 0.7422, 0.5209], ["O", "4e", 0.4295, 0.1655, 0.6568]], "starting_structure": "a measured one from the Crystallography Open Database"}, "the_guest's_place_in_r²SCAN_as_fractions_of_the_cell": [0.244, 0.795, 0.309], "nearby_atoms_in_r²SCAN_in_Å_from_the_guest_with_x_along_a_and_y_in_the_plane_of_a_and_b": [["B", 0.0, 0.0, 0.0], ["O", 1.36, 0.06, 0.23], ["O", -0.58, -0.23, -1.26], ["O", -0.94, -0.32, 1.04], ["O", -0.13, 2.03, 0.43], ["O", 0.64, 2.11, 1.67], ["Hf", -2.34, -1.37, -0.52], ["O", 1.09, -2.43, -0.82], ["O", -1.48, 2.34, 0.9], ["O", 1.16, -0.6, 2.83], ["Hf", 2.8, -1.36, -0.57], ["Hf", -0.5, -1.79, 2.57], ["Hf", 0.35, -1.76, -2.69], ["O", 2.05, -0.66, -2.4], ["Hf", 2.36, 0.81, 2.07], ["O", -1.2, 2.44, -1.83], ["O", -1.67, -2.78, 0.92], ["O", -3.41, 0.16, 0.25]]}, "notes": {"on all the methods": ["These values are for this defect alone, spread at random, with no clusters or precipitates. The higher concentrations may be far more than the crystal can dissolve.", "A charged defect comes with free carriers or with other defects that balance its charge, and their own scattering is left out, as is any heat that carriers conduct. For a shallow dopant, the free carriers can scatter more than the dopant does.", "The charge's pull on the ions is included only within the supercell. In 16 tests in r²SCAN, carrying it on to 11 Å by Coulomb's law typically raised the added resistivity by about 10% (from −4 to +21%), so it's probably a little low here, unless other charges screen that pull. The rates at the lowest frequencies typically rose by half, and at most nearly threefold, while some others fell. In 56 more tests it moved the lowest resonance by over 10% in about a tenth, and at most by a factor of two.", "In r²SCAN the guest has moved 1.3 Å off the site of the Hf that it replaces, so it isn't a plain substitution, and is more like an interstitial beside a vacancy.", "Spin–orbit coupling is left out.", "In r²SCAN, the added resistivity at 1e20 per cm³ changes by 0.88% without the finest mesh of wavevectors, by relaxation times, and by 0.49% if the second neighbours' own force constants come from the strain alone.", "One of the pure crystal's shear moduli can be found from its long waves in two ways, which elasticity requires to agree. As speeds of sound, they differ by 9% in r²SCAN, probably from errors in the supercell's most distant force constants. ", "The fit of r²SCAN's third-order constants leaves 9.4% of the cubic forces unexplained, against 3 to 6% in most of our crystals, so the pure crystal's scattering is less sure.", "The pure crystal's own force constants and scattering rates were calculated once beforehand, in 731 core-hours, which the runs below leave out.", "VASP prints its BRMIX warning once in a charged cell's first, rough run, since that starts from neutral atoms' density. That one is harmless."]}, "run_times": ["r²SCAN relaxation in VASP (72 atoms): 970 s on 16 vCPUs (Intel Xeon).", "r²SCAN force constants in VASP, 5 runs (72 atoms): 861 to 1,907 s each on 16 vCPUs (AMD EPYC).", "the change in the force constants, and the supercell's stability, 8 runs: 1 to 2 s each on 4 vCPUs (AMD EPYC).", "r²SCAN relaxation in VASP, 2 runs (144 atoms): 292 to 1,552 s each on 32 vCPUs (AMD EPYC, Intel Xeon).", "r²SCAN force constants in VASP, 6 runs (144 atoms): 1,375 to 2,974 s each on 32 vCPUs (AMD EPYC, Intel Xeon).", "the T-matrix, and the Boltzmann equation in phono3py, 3 runs: 189 to 218 s each on 16 vCPUs (AMD EPYC, Intel Xeon).", "the scattering's phase shifts, for any resonances, 3 runs: 60 to 89 s each on 16 vCPUs (AMD EPYC, Intel Xeon).", "HSE06 relaxation in VASP, 2 runs (72 atoms): 971 to 1,733 s each on 16 vCPUs (AMD EPYC).", "HSE06 force constants in VASP, 11 runs (72 atoms): 1,690 to 3,754 s each on 16 vCPUs (AMD EPYC, Intel Xeon).", "PBEsol relaxation in VASP (72 atoms): 359 s on 16 vCPUs (Intel Xeon).", "PBEsol force constants in VASP (72 atoms): 2,022 s on 16 vCPUs (Intel Xeon)."]}